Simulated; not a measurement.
{"formula": "NaNiO2", "space_group": "C2/m", "property": "relaxed structure and ground state", "method": {"name": "optB86b-vdW", "program": "VASP 6.6.1", "in_general": "The crystal is relaxed with density functional theory in VASP, a plane-wave PAW code, using optB86b-vdW, a nonlocal van der Waals functional, with spin. DFT starts from a learned potential's guess (PET-MAD or PET-OMat) where that lies near the starting structure, and from the starting structure too where the guess goes far. A few collinear magnetic orders are tried wherever a moment survives, and the relaxation keeps the starting symmetry unless such an order lowers it. All this is at 0 K, for perfectly ordered crystals, without zero-point energy, spin–orbit coupling or a Hubbard U. VASP gives the energies, forces and stresses, and our own optimiser moves the atoms and the cell, with the stress corrected for the finite cutoff.", "caveats": ["This functional's exchange is a GGA's, which makes a magnetic insulator's gap far too narrow, or closes it. In our test rev-vdW-DF2 gave NiCl₂ 1.0 eV, where HSE06 gave 4.2.", "The ground state's runs didn't search the filling of the open d or f shell, so a state of lower energy, perhaps with a gap, may have been missed."]}, "notes": ["This functional's exchange is a GGA's, which makes a magnetic insulator's gap far too narrow, or closes it. In our test rev-vdW-DF2 gave NiCl₂ 1.0 eV, where HSE06 gave 4.2."], "caution": "Some of these results are doubtful; see the notes after them.", "values": {"volume_Å3_per_atom": 9.94, "density_g_per_cm3": 4.75, "formation_energy_eV_per_atom": -1.277, "band_gap_eV": 0.0, "magnetic_order": "ferromagnetic", "net_spin_moment_μB_per_formula_unit": 1.0, "largest_atomic_spin_moment_μB": 0.7}, "structure": {"cell": {"a": 5.403, "b": 2.844, "c": 5.546, "beta": 111.05}, "sites": [["Na", "2a", 0, 0, 0], ["Ni", "2d", 0, 0.5, 0.5], ["O", "4i", 0.2128, 0, 0.6961]], "relaxed_in": "optB86b-vdW", "starting_structure": "a measured one from the Crystallography Open Database", "before_relaxation": {"space_group": "C2/m", "cell": {"a": 5.33, "b": 2.86, "c": 5.59, "beta": 110.5}, "sites": [["Na", "2a", 0, 0, 0], ["Ni", "2d", 0, 0.5, 0.5], ["O", "4i", 0.222, 0, 0.705]]}}, "measured": ["Measured at an unlisted temperature: a = 5.330 Å, b = 2.860 Å, c = 5.590 Å and β = 110.50° (Dyer et al., Journal of the American Chemical Society 76, 1499, 1954; COD 4124638). The relaxed volume is 0.3% smaller. In the measured cell, the relaxed fractional coordinates put every atom within 0.06 Å of its measured place."], "notes_on_the_results": {"notes": ["Relaxed NaNiO₂: space group C2/m, 4 atoms in the primitive cell, 9.94 Å³ per atom, 4.75 g/cm³", "Neighbours: Na has 6 O (4 at 2.32 and 2 at 2.36 Å) [NaO₆ octahedron, angles 76 to 104°]. Ni has 6 O (4 at 1.90 and 2 at 2.19 Å) [NiO₆ octahedron, uneven bonds, angles 83 to 97°]. O has 3 Ni (2 at 1.90 and 1 at 2.19 Å, the nearest two 97° apart) and 3 Na (2 at 2.32 and 1 at 2.36 Å). The shortest Na–Na distance is 2.84 Å, Ni–Ni 2.84 Å and Na–Ni 3.10 Å.", "Formation energy: −1.277 eV per atom, from bcc Na (space group Im-3m), ferromagnetic fcc Ni (space group Fm-3m) and O₂ molecules.", "Magnetism: undecided, since the lowest states are too close to rank with confidence. One has opposed spins and no net moment, and the results here are for another, which is ferromagnetic, with a net moment of 1.00 μB per formula unit (μ₀M = 0.293 T). The moments within atomic spheres, whose radii are about 0.4 of each atom's shortest bond and so grow with it, are Ni 0.70, O 0.12 μB.", "No state is clearly lower than this one, of those found from 13 collinear starts. On the structure relaxed from parallel spins, rougher runs with fewer k-points give the states these energies in meV per Ni, by the share of Ni–Ni pairs that are opposed: none at 2.84 Å, half at 3.05 Å and 2/3 at 5.41 Å, −1.0; none at 2.84 Å, none at 3.05 Å and 2/3 at 5.41 Å, −0.9; none at 2.84 Å, none at 3.05 Å and 1/3 at 5.41 Å, −0.5; parallel, 0; all at 2.84 Å, half at 3.05 Å and 1/3 at 5.41 Å, +4.7. With each relaxed and with the full k-points, the best other state lies 0.7 meV per Ni lower. That is within these runs' error, and here parallel spins are shown. The list leaves out further states, from +0.4 up.", "Band gap (optB86b-vdW): none, as the valence and conduction bands overlap, by at least 0.09 eV. The density of states at the Fermi level, averaged over about 0.1 eV, is 0.05 per eV per atom. Its spin polarisation is 100%, in favour of the majority spin. It is a half-metal: the minority spin has a gap of 0.77 eV, with the Fermi level 0.58 eV above the gap's lower edge."]}, "run_times": {"this_calculation": ["VASP, optB86b-vdW single point, 15 runs (light settings): from 19 s (4 atoms, 375 k-points) to 85 s (8 atoms, 200 k-points, spin-polarised) on 16 vCPUs, summing to 12 min.", "VASP, optB86b-vdW single point, 7 runs (16 atoms, spin-polarised): from 1.8 min (100 k-points, light settings) to 12 min (700 k-points) on 32 vCPUs (AMD EPYC), summing to 25 min.", "The learned potential PET-OMat, finite-difference Hessian to precondition DFT's relaxation, 4 runs: from 7 s (4 atoms) to 12 s (16 atoms) on 4 vCPUs (AMD EPYC), summing to 39 s.", "VASP, optB86b-vdW relaxation, 3 runs (4 atoms, spin-polarised, 3 steps): from 88 s (240 k-points) to 12 min (2,800 k-points) on 16 vCPUs (AMD EPYC), summing to 18 min.", "VASP, optB86b-vdW relaxation (16 atoms, 700 k-points, spin-polarised, 3 steps): 25 min on 32 vCPUs (AMD EPYC).", "VASP, optB86b-vdW single point with band energies (4 atoms, 2,800 k-points, bands at 3,450 k-points, spin-polarised): 10 min on 16 vCPUs (AMD EPYC).", "Together these used 38 vCPU-hours."]}}